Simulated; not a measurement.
{"formula": "YAu4Si2", "space_group": "Cmmm", "property": "plasma frequency and Fermi velocity", "method": {"name": "r²SCAN", "program": "The DFT code and BoltzTraP2 26.3.1", "known_error": "In our tests on 28 metals, its plasma frequencies missed the measured ones by 13% in the median and were mostly too high, most of all in the magnets Fe and FeSn, at 1.7 and 2.6 times the measured."}, "notes": ["BoltzTraP2 interpolated the bands from 688 irreducible k-points. The sums over the Fermi surface are at 300 K, without spin–orbit coupling. The plasma frequency is Drude's, unscreened. All electrons are taken to have one mean free path λ, which isn't calculated. Correlations that make electrons heavier are left out."], "structure": {"cell": {"a": 4.319, "b": 13.705, "c": 4.311}, "sites": [["Y", "2a", 0, 0, 0], ["Au", "4i", 0, 0.3272, 0], ["Au", "4j", 0, 0.1714, 0.5], ["Si", "4j", 0, 0.4154, 0.5]], "relaxed_in": "r²SCAN", "starting_structure": "a calculated one, made by putting other elements into a structure from the Materials Project or the Crystallography Open Database and relaxing it with the learned potential PET-OMat"}, "values": {"plasma_frequency_eV": 5.59, "rms_fermi_velocity_1e5_m_per_s": 8.77, "resistivity_times_mean_free_path_1e-16_ohm_m2": 14.6, "lowest_plasma_frequency_eV": 5.13, "highest_plasma_frequency_eV": 5.81, "resistivity_times_mean_free_path_along_best_axis_1e-16_ohm_m2": 13.7, "resistivity_times_mean_free_path_along_worst_axis_1e-16_ohm_m2": 15.9}, "ground_state": {"method": "r²SCAN", "program": "dft", "energy_above_hull_meV_per_atom": 0, "magnetic_order": "none"}, "notes_on_the_results": {"notes": ["The plasma frequency is 5.81 eV along a, 5.80 along c and 5.13 along b, with a root mean square of 5.59. On their own k-mesh, these sums have 0.28 states per eV and atom at the Fermi level.", "The resistivity times λ is 13.7 × 10⁻¹⁶ Ω m² along c, 14.4 along a and 15.9 along b, with a harmonic mean of 14.6."]}, "run_times": {"this_property": ["r²SCAN single point with band energies (7 atoms, 324 k-points, bands at 116 k-points): 18 s on 4 vCPUs (AMD EPYC).", "r²SCAN single point with band energies, 4 runs (7 atoms, 324 k-points): from 10 s (bands at 273 k-points) to 12 s (bands at 320 k-points) on 16 vCPUs (AMD EPYC), summing to 46 s.", "BoltzTraP2, band interpolation and Boltzmann transport, 3 runs (7 atoms, 4 bands): from 11 s (116 irreducible k-points) to 11 s (688 irreducible k-points) on 4 vCPUs (Intel Xeon), summing to 33 s.", "Together these used 16 vCPU-minutes."]}}